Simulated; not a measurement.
{"formula": "YB12", "space_group": "Fm-3m", "property": "dilute substitutional solute", "of": {"solute": "Sc", "on_the_site_of": "Y"}, "method": {"name": "r²SCAN supercell, relaxed in a fixed cell and corrected for its strain", "program": "dft", "known_error": "In pure non-magnetic metals, plain r²SCAN missed 22 measured heats of solution by 0.13 eV on average and up to 0.5, 32 changes of volume by 0.6 Å³ and up to 3.8, with transition metals' the worst, and 18 bindings with a vacancy by 0.07 eV and up to 0.2, and all three heats at saturation were 0.3 to 0.7 eV too high; no compound was checked."}, "notes": ["One atom of Sc took the place of one of Y in a supercell of 104 atoms that repeats every 10.6 Å, and the atoms were relaxed in the fixed cell.", "Only the kinds of vacancy beside the solute were calculated, and the host's commonest may be another."], "values": {"replaces": "Y", "heat_of_solution_from_its_element_eV": -2.91, "chemical_potential_of_the_replaced_atom_for_that_heat_from_its_element_eV": -3.45, "heat_of_solution_at_saturation_eV": 0.04, "change_of_volume_Å3_per_solute_atom": -3.7, "strongest_binding_with_a_neighbouring_vacancy_eV": 0.14, "that_vacancy_is_of": "B"}, "structure": {"cell": {"a": 7.491}, "sites": [["Y", "4a", 0, 0, 0], ["B", "48i", 0.5, 0.1689, 0.1689]], "relaxed_in": "r²SCAN", "starting_structure": "a measured one from the Crystallography Open Database"}, "ground_state": {"method": "r²SCAN", "program": "dft", "energy_above_hull_meV_per_atom": 0, "magnetic_order": "none"}, "notes_on_the_results": {"notes": ["Its heat of solution on Y is −2.91 eV, counted from hcp Sc (space group P6_3/mmc, ferromagnetic in r²SCAN, unlike the real metal; the moments lower that metal by about 40 meV per Sc atom), so dissolving it gives off heat. That is for the growth of the host that favours the solute most, with a chemical potential, counted from the element at 0 K, of −3.45 eV for Y, in equilibrium with elemental B. At saturation the heat on Y is 0.04 eV, with chemical potentials, counted from the elements at 0 K, of −2.73 eV for Sc and −3.23 eV for Y, in equilibrium with solid ScB₁₂ from the Materials Project. The higher the heat at saturation, the less dissolves there. The other elements' sites weren't calculated, and may be cheaper.", "Relaxing moves the nearest atoms: 24 B by 0.01 Å inwards. The Sc stays on the site, and as nearest neighbours has 24 B at 2.77 Å. By the cell's stress and the host's bulk modulus, each atom of Sc would shrink the crystal by 3.7 Å³, or 46% of a mean atom's volume. The Sc has next to no moment.", "Its binding energy with a vacancy of B at 2.78 Å is 0.14 eV, so they attract. There the Sc, which is on Y, moves 0.12 Å away from the empty site. That is counted from the solute and the vacancy in cells of their own, with every cell corrected for its strain.", "No site between the atoms was calculated. Each cell was relaxed again after the Sc, or a lone vacancy's neighbour, had been pushed 0.3 Å off its place, so that no symmetry could hold it. That gained no more than 0.02 eV. A lower form may still have been missed. Zero-point motion and the entropy of vibrations are left out."]}, "run_times": {"this_property": ["Choice of a supercell: 2 s on 16 vCPUs (Intel Xeon).", "r²SCAN single point, 3 runs (13 atoms, 12×12×12 k-mesh): 9 s each on 4 vCPUs (AMD EPYC), summing to 27 s.", "r²SCAN single point, 5 runs: from 17 s (104 atoms, 3×3×3 k-mesh, spin-polarised) to 2.3 min (103 atoms, 6×6×6 k-mesh) on 16 vCPUs (AMD EPYC), summing to 5.9 min.", "r²SCAN relaxation in a fixed cell, 9 runs (3×3×3 k-mesh): from 13 s (104 atoms, 4 steps) to 64 s (104 atoms, 5 steps) on 16 vCPUs (AMD EPYC), summing to 5.8 min.", "Together these used 3.1 vCPU-hours.", "Its runs, timed or not, include those on the perfect crystal, but not any shared ones behind its elements' energies and its competing phases."]}}